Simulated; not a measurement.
{"formula": "Nb3Al", "space_group": "Pm-3n", "property": "relaxed structure and ground state", "method": {"name": "OFR2", "program": "VASP 6.6.1", "in_general": "The crystal is relaxed with density functional theory in VASP, a plane-wave PAW code, using OFR2, a meta-GGA functional that takes the density's Laplacian in place of the orbitals' kinetic energy, with spin. DFT starts from a learned potential's guess (PET-MAD or PET-OMat) where that lies near the starting structure, and from the starting structure too where the guess goes far. A few collinear magnetic orders are tried wherever a moment survives, and the relaxation keeps the starting symmetry unless such an order lowers it. All this is at 0 K, for perfectly ordered crystals, without zero-point energy, spin–orbit coupling, a Hubbard U or long-range dispersion forces. VASP gives the energies, forces and stresses, and our own optimiser moves the atoms and the cell, with the stress corrected for the finite cutoff. In our tests 14 of 17 magnets with up to four atoms gave a result, for 4 to 38 core-hours each, and most larger ones hadn't after three hours on 16 CPUs. Its stress missed its energy's slope by enough to move the volumes of elemental H, Mn and Fe by 4 to 5%, and its forces on Zr were noisy by up to 0.08 eV/Å. Two elements that it doesn't take here converged in it to energies that seem too low by over 0.1 eV per atom, and a compound could do the same.", "caveats": ["In our tests this functional took one or more elements, which it isn't run on, to energies that seem too low by over 0.1 eV per atom. A compound could do the same."]}, "values": {"volume_Å3_per_atom": 17.25, "density_g_per_cm3": 7.36, "formation_energy_eV_per_atom": -0.201, "band_gap_eV": 0.0, "magnetic_order": "none"}, "structure": {"cell": {"a": 5.167}, "sites": [["Nb", "6c", 0.25, 0, 0.5], ["Al", "2a", 0, 0, 0]], "relaxed_in": "OFR2", "starting_structure": "a calculated one from the Materials Project", "before_relaxation": {"space_group": "Pm-3n", "cell": {"a": 5.207}, "sites": [["Nb", "6c", 0.25, 0, 0.5], ["Al", "2a", 0, 0, 0]]}}, "notes_on_the_results": {"notes": ["Relaxed Nb₃Al: space group Pm-3n, 8 atoms in the primitive cell, 17.25 Å³ per atom, 7.36 g/cm³", "Neighbours: Nb has 10 Nb (2 at 2.58 and 8 at 3.16 Å) and 4 Al at 2.89 Å. Al has 12 Nb at 2.89 Å [icosahedron].", "Formation energy: −0.201 eV per atom, from bcc Nb (space group Im-3m) and fcc Al (space group Fm-3m).", "Magnetism: no moments. No lower state came from starting with parallel or opposed spins. The relaxation ended with a net 0.09 μB in its cell of 8 atoms, which counts as only a trace, so the final run had no spin.", "Band gap (OFR2): none, so it is a metal. The density of states at the Fermi level, averaged over about 0.1 eV, is 1.71 per eV per atom."]}, "run_times": {"this_calculation": ["VASP, OFR2 single point, 5 runs (8 atoms): from 3.8 min (256 k-points, light settings) to 42 min (256 k-points, spin-polarised, light settings) on 4 vCPUs, summing to 1.8 h.", "VASP, OFR2 single point, 3 runs (16 atoms, 128 k-points, spin-polarised, light settings): 30 to 37 min each on 16 vCPUs, summing to 97 min.", "The learned potential PET-OMat, finite-difference Hessian to precondition DFT's relaxation, 3 runs (8 atoms): 7 s each on 4 vCPUs (Intel Xeon), summing to 21 s.", "VASP, OFR2 relaxation, 3 runs (8 atoms, 3 steps): from 6.1 min (500 k-points) to 20 min (128 k-points, spin-polarised) on 16 vCPUs, summing to 39 min.", "VASP, OFR2 single point, with its SCF unconverged, 2 runs (8 atoms, 256 k-points, spin-polarised, light settings): 40 to 71 min each on 4 vCPUs (AMD EPYC).", "VASP, check of an input that wasn't run, unfinished: 2 s on 4 vCPUs (AMD EPYC).", "VASP, OFR2 single point with band energies (8 atoms, 500 k-points, bands at 44 k-points): 2.9 min on 16 vCPUs (Intel Xeon).", "Together these used 52 vCPU-hours."]}}